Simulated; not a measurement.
{"title": "SiH₂Cl₂(g) + H* → SiH₂Cl* + HCl(g), at a surface N atom on H-covered AlN(000-1)", "sort": "exchange with a surface group", "process": "epitaxy on AlN from the vapour, or its doping, pretreatment or contamination", "equation": "SiH₂Cl₂(g) + H* → SiH₂Cl* + HCl(g)", "surface": "H-covered AlN(000-1): the face that ends in N. Three top atoms in four bear H. The site is a surface N atom. In the equation, * marks a group on the surface.", "molecules": ["dichlorosilane"], "series": [{"series": "exchange with a surface group, as the crystal changes (reaction: SiH₂Cl₂(g) + H* → SiH₂Cl* + HCl(g); face: (000-1); cover of the other sites: H)", "what_changes": "the crystal", "here": "AlN, at a surface N atom, with one top atom in four uncovered"}, {"series": "exchange with a surface group, as the reaction changes (crystal: AlN; face: (000-1); cover of the other sites: H; at a surface N atom, with one top atom in four uncovered)", "what_changes": "the reaction", "here": "SiH₂Cl₂(g) + H* → SiH₂Cl* + HCl(g)"}, {"series": "exchange with a surface group, as the face changes (reaction: SiH₂Cl₂(g) + H* → SiH₂Cl* + HCl(g); crystal: AlN; cover of the other sites: H)", "what_changes": "the face", "here": "(000-1), at a surface N atom, with one top atom in four uncovered"}], "method": {"slab": "The slab has 8 atomic layers, and was built at the bulk's r²SCAN+rVV10 lattice constants. Its lowest two layers are held, as is the underside's ending of H on three dangling bonds in four and NH₃ on the fourth. The top's reconstruction and cover were chosen, and weren't tested against others. For this record DFT relaxed all but the 45 held atoms of the slab's 126 (Al₄₈N₅₁H₂₇), in a periodic cell of 10.75 by 10.75 Å at 120° (1.00 nm²) that is 27.5 Å high. Any DFT that went into making the slab beforehand, as for its lattice constants, was done in our DFT code, another plane-wave PAW code.", "dft": "Plane-wave PAW DFT in VASP 6.6.1, with a cutoff of 500 eV, a 2×2 mesh of k-points shifted from Γ by 0.5 and 0.5 of a step, Gaussian smearing of 0.02 eV and a dipole correction. Each gas is one molecule in a box, at the same cutoff. The PAW datasets are VASP's Al, Cl_h, H_GW, N_GW_new and Si, whose projectors are applied in real space on slabs. Structures were converged on r²SCAN+rVV10's own forces, to 0.03 eV/Å unless a doubt says otherwise, by our optimiser, in which a learned potential only chooses the next point. Each energy is then a single point from a fresh start, with its total moment held at a whole number. Where a closed shell on a slab had orbitals that polarise easily, or a narrow gap, a start with opposed moments was tried too, and a triplet if that won, if the gap was narrow or, in r²SCAN+rVV10, if one atom had filled and empty levels close together. A molecule with a small gap was tried at other total moments. Other methods began from r²SCAN+rVV10's moments, and on a slab kept an open shell's total. The lowest state is given, and that search can miss a lower one. The values in HSE06-D3(BJ), rev-vdW-DF2 and RPBE are such single points on r²SCAN+rVV10's structures, and not those methods' own minima or saddles. RPBE has no dispersion term, so can put a state that dispersion binds, as it does a large adsorbed molecule, far too high. Short launches in RPBE start each run, seed its spins, and print the charges of r²SCAN+rVV10's orbitals, which they then hold still. Their energies and forces, of which VASP can warn, aren't used.", "search": "Paths were searched with the potential PET-MAD (PET-MAD-S 1.6, learned from r²SCAN without spin), with D3(BJ) added. From 3 choices of reacting atoms it relaxed 127 poses with the bonds half made, tried to climb from 23 of them to saddles, and drove the bonds from 10 other starts, and found 16 paths, repeats included. A first search, which drew the gas to the group's own site, gave a higher path. This one drew it to the bare atoms beside that site. 2 of the lowest paths were then tried in DFT. The record gives one that runs downhill from the gas if there is one, and otherwise the lowest, preferring those without side reactions. Each saddle has a negative curvature in DFT, and was followed down on both sides. A lower path, or another reaction altogether, may exist. Any barrier between the gas and the path's start wasn't searched for in DFT.", "zero_point_terms": "They are harmonic, from the vibrations of 13 atoms at and around the reacting bonds, with all the others held. Each is for r²SCAN+rVV10's own states, and needn't suit a method whose value is between others. DFT's are from central differences of 0.03 Å, which soften the turning of an X–H, so that a free H₂'s or HF's reads up to about 200i cm⁻¹. "}, "known_errors": ["This sort of step hasn't been checked against measurements. Where 17 of our saddles' energies from the gas were set against experiments, mostly for small molecules on silicon and metals, r²SCAN+rVV10 was off by 0.38 eV on average (70% of their mean size), and too low in 16. On the same structures the error was 0.30 eV (55%) in rev-vdW-DF2, 0.28 eV (51%) in RPBE. These checks, and any counts of repeated searches, are from calculations in our DFT code, another code. On our DFT code's structures for 81 cases, VASP's barriers and energies differed from that code's by a mean 0.016 eV in r²SCAN+rVV10 (1.4% of their mean size), by 0.009 eV or less in HSE06-D3(BJ) and RPBE (under 1%), and by 0.031 eV in rev-vdW-DF2 (3%). In the 38 quickest of 64 cases that were repeated whole, r²SCAN+rVV10's values differed by a median 0.013 eV (1%). But three of those searches ended with another path or site, and had values up to fourfold, or 1.5 eV, apart.", "In 94 random steps of this kind, a second search with two to four times the tries found a path more than 0.1 eV lower, or one with no barrier, in 6, where barriers averaged 1.0 eV. Six slower ones hadn't ended, and neither search can find a mechanism that wasn't among its routes.", "In our DFT code, a finer k-mesh moved barriers and reaction energies by under 0.01 eV on average (under 1%), and by 0.17 eV at most.", "Energies are electronic ones, extrapolated to no smearing, with no zero-point, thermal or entropy terms and no spin–orbit coupling. They hold for this slab and coverage, and the slab's size wasn't varied for this case."], "reacting_bonds": {"site_and_mechanism": "the molecule's Cl atom bonds to the surface group's H atom, and the rest of the molecule stays on the surface", "bonds_to_form": ["Cl128–H125"], "bonds_to_break": ["Si127–Cl128", "N5–H125"], "pairs_that_the_search_drew_together": ["Si127–N1"]}, "outcome": "One saddle was found on the path. After that the atoms had to be dragged into the product's bonding, and fell out of it when they were let go, so the path's end is no minimum. The path's end lies 1.31 eV above the saddle, so the whole step needs more than its barrier. The path's largest rise is from the adsorbed complex to the products apart.", "values": [{"quantity": "barrier, for a part of the step", "definition": "The energy of the saddle less that of the adsorbed complex. The path itself starts 0.26 eV above the latter, and no barrier between those two was calculated.", "eV": null}, {"quantity": "saddle's energy from the gas, for a part of the step", "definition": "The energy of the saddle less that of the reactants apart. It's negative where the saddle lies below the gas's level.", "eV": null}, {"quantity": "largest rise", "definition": "Each method's own largest rise from one state to a later one, between the reactants and the products, among the states that it calculated. In r²SCAN+rVV10 it's from the adsorbed complex to the products apart.", "eV": {"r²SCAN+rVV10": 1.89, "HSE06-D3(BJ)": 2.0, "rev-vdW-DF2": 1.82, "RPBE": 1.29}, "agreement": "The slab's 3 methods with dispersion span 0.18 eV, or 10% of r²SCAN+rVV10's value.", "zero_point_term_to_add_eV": {"r²SCAN+rVV10": -0.17}}, {"quantity": "adsorption energy", "definition": "The energy of the adsorbed complex less that of the reactants apart. It's negative where the gas binds, before it reacts. Only places near the reacting sites were searched.", "eV": {"r²SCAN+rVV10": -1.56, "HSE06-D3(BJ)": -1.88, "rev-vdW-DF2": -1.51, "RPBE": -0.43}, "agreement": "The slab's 3 methods with dispersion agree on the sign, and span 0.37 eV, or 24% of r²SCAN+rVV10's value. RPBE, without dispersion, has the same sign as r²SCAN+rVV10.", "zero_point_term_to_add_eV": {"r²SCAN+rVV10": 0.05}}, {"quantity": "reaction energy", "definition": "The energy of the products apart less that of the reactants apart. It's negative where the step releases energy. The surface after was relaxed from this path's end, and may not be in its lowest form.", "eV": {"r²SCAN+rVV10": 0.33, "HSE06-D3(BJ)": 0.12, "RPBE": 0.86}, "zero_point_term_to_add_eV": {"r²SCAN+rVV10": -0.12}}, {"quantity": "reaction energy to the lowest product found", "definition": "The same equation's energy, to the lowest product of a separate search over sites and conformers, which a learned potential proposed and DFT relaxed. This case's series take this value. Its route or site, before it relaxed: at the group's own site or near it. In it N5 is bonded to Si127, Al18, Al19 and Al15; H125 is bonded to Si127; Si127 is bonded to H131, H125, N5 and Cl129.", "eV": {"r²SCAN+rVV10": 0.11, "HSE06-D3(BJ)": -0.09, "rev-vdW-DF2": 0.1, "RPBE": 0.65}, "agreement": "The slab's 3 methods with dispersion disagree on the sign, and span 0.20 eV, or 182% of r²SCAN+rVV10's value. RPBE, without dispersion, has the same sign as r²SCAN+rVV10."}], "notes": ["Where two minima follow each other on the path, the saddle between them wasn't located. They can differ in conformation or in bonding.", "No rate is given, since the barrier or the vibrations that were calculated don't support one.", "HSE06-D3(BJ)'s exact exchange is on VASP's coarser grid (PRECFOCK = Fast). "], "states": {"about": "All of these are r²SCAN+rVV10's, unless a key names another method. An atom's number is its place in the cell, and a bonded neighbour is any atom within about 1.3 times the sum of the covalent radii, which at a saddle can be a mere contact. Energies count from the surface before the step, with any arriving gas far away. An imaginary wavenumber is from DFT's curvature along a direction that the optimiser's model gave, so its size is roughly a lower limit. Stiff vibrations are the harmonic ones above 1300 cm⁻¹, of the atoms around the reacting bonds alone. A slab's gap and edges are those of the whole thin slab at its k-points, surface states and underside included, so they aren't the material's own. Those points omit Γ, so they can overstate even the slab's gap, and serve only to compare states. Where a molecule has no bound empty level, its LUMO is a state of its box. The dipole is the whole cell's, and is positive where its positive end is on top. Bader's charges are from VASP's smooth valence density, in basins that critic2 found, and in tests lay up to 0.23 e from those of our DFT code (about 6% of Si's, and 10% of H's). ", "in_order": [{"state": "the surface before the step", "is": "a minimum", "lengths_Å": {"N5–H125": 1.02}, "stiff_vibrations_per_cm": [3413], "bonded_neighbours_Å": {"N1": "Al15 1.81, Al23 1.81, Al13 1.81", "N5": "H125 1.02, Al18 1.89, Al19 1.91, Al15 1.91", "H125": "N5 1.02"}, "bader_charges_e": {"N1": -2.35, "N5": -2.04, "H125": 0.41}, "gap_eV": {"r²SCAN+rVV10": 3.58, "HSE06-D3(BJ)": 4.06}, "band_edges_from_the_vacuum_eV": {"r²SCAN+rVV10": {"highest_filled": -4.28, "lowest_empty": -0.69}, "HSE06-D3(BJ)": {"highest_filled": -4.77, "lowest_empty": -0.71}}, "dipole_e_Å": 1.01}, {"state": "the arriving gas", "is": "a molecule of SiH₂Cl₂", "lengths_Å": {"Si127–Cl128": 2.04}, "stiff_vibrations_per_cm": [2264, 2277], "bonded_neighbours_Å": {"Si127": "H131 1.47, H130 1.47, Cl129 2.04, Cl128 2.04", "Cl128": "Si127 2.04"}, "bader_charges_e": {"Si127": 2.76, "Cl128": -0.76}, "homo_lumo_gap_eV": {"r²SCAN+rVV10": 7.41, "HSE06-D3(BJ)": 8.05}}, {"state": "the adsorbed complex", "is": "a minimum off the path, the lowest that was found with the gas whole, which may lie at another site", "energy_eV": -1.56, "lengths_Å": {"Si127–Cl128": 2.3, "Si127–N10": 1.8, "Si127–Al22": 3.08}, "stiff_vibrations_per_cm": [2126, 2190, 3334], "bonded_neighbours_Å": {"N10": "Si127 1.80, Al22 1.92, Al24 1.92, Al19 1.93", "Al22": "N34 1.87, N12 1.88, N8 1.88, N10 1.92", "Si127": "H130 1.48, H131 1.48, N10 1.80, Cl129 2.29, Cl128 2.30", "Cl128": "Si127 2.30"}, "bader_charges_e": {"N10": -2.38, "Al22": 2.41, "Si127": 2.76, "Cl128": -0.77, "sum over the atoms from the gas": -0.07}, "gap_eV": {"r²SCAN+rVV10": 4.36, "HSE06-D3(BJ)": 5.05}, "dipole_e_Å": -0.06, "other_bonds_since_the_reactants": "N10–Si127 formed"}, {"state": "the path's start", "is": "a minimum", "energy_eV": -1.3, "lengths_Å": {"Cl128–H125": 2.32, "Si127–Cl128": 2.35, "N5–H125": 1.03, "Si127–N1": 1.8}}, {"state": "the saddle", "is": "a saddle", "lengths_Å": {"Cl128–H125": 2.17, "Si127–Cl128": 2.76, "N5–H125": 1.04, "Si127–N1": 1.78}, "angles_deg": {"Si127–Cl128–H125": 86, "N5–H125–Cl128": 145}, "stiff_vibrations_per_cm": [2069, 2233, 3151], "bonded_neighbours_Å": {"N1": "Si127 1.78, Al13 1.93, Al15 1.93, Al23 1.94", "N5": "H125 1.04, Al15 1.86, Al18 1.88, Al19 1.89", "H125": "N5 1.04", "Si127": "H130 1.47, H131 1.51, N1 1.78, Cl129 2.09", "Cl128": "none"}, "bader_charges_e": {"N1": -2.38, "N5": -2.12, "H125": 0.49, "Si127": 2.77, "Cl128": -0.75}, "gap_eV": {"r²SCAN+rVV10": 4.34, "HSE06-D3(BJ)": 5.0}, "dipole_e_Å": -0.07}, {"state": "intermediate 1", "is": "a minimum", "energy_eV": -1.44, "lengths_Å": {"Cl128–H125": 2.21, "Si127–Cl128": 3.69, "N5–H125": 1.04, "Si127–N1": 1.75}}, {"state": "the path's end", "is": "no minimum, but the point to which the atoms were dragged", "energy_eV": 0.06, "lengths_Å": {"Cl128–H125": 1.29, "Si127–Cl128": 4.21, "N5–H125": 3.0, "Si127–N1": 1.72}}, {"state": "the surface after the step", "is": "a minimum", "lengths_Å": {"Si127–N1": 1.72}, "stiff_vibrations_per_cm": [2177, 2245], "bonded_neighbours_Å": {"N1": "Si127 1.72, Al23 1.93, Al13 1.94, Al15 1.99", "N5": "Al15 1.79, Al18 1.80, Al19 1.83", "Si127": "H130 1.48, H131 1.49, N1 1.72, Cl129 2.08"}, "bader_charges_e": {"N1": -2.38, "N5": -2.34, "Si127": 2.8}, "gap_eV": {"r²SCAN+rVV10": 3.75, "HSE06-D3(BJ)": 4.31}, "band_edges_from_the_vacuum_eV": {"r²SCAN+rVV10": {"highest_filled": -4.69, "lowest_empty": -0.95}, "HSE06-D3(BJ)": {"highest_filled": -5.2, "lowest_empty": -0.89}}, "dipole_e_Å": 0.71}, {"state": "the leaving gas", "is": "a molecule of HCl", "lengths_Å": {"Cl128–H125": 1.28}, "stiff_vibrations_per_cm": [2973], "bonded_neighbours_Å": {"H125": "Cl128 1.28", "Cl128": "H125 1.28"}, "bader_charges_e": {"H125": 0.3, "Cl128": -0.3}, "homo_lumo_gap_eV": {"r²SCAN+rVV10": 7.79, "HSE06-D3(BJ)": 8.31}}]}, "structures": {"about": "Positions in Å of the reacting groups and the atoms that hold them, with the vacuum along +z. The slab is periodic in its plane, so two bonded atoms may be printed a cell apart. The minima and saddles are r²SCAN+rVV10's.", "the path's start": "N1 1.81 0.01 16.47; N5 1.79 3.12 16.29; Al13 3.58 0.01 15.76; Al15 0.91 1.55 15.76; Al18 3.59 3.11 15.72; Al19 0.93 4.72 15.76; Al23 0.90 -1.56 15.80; H125 1.86 3.08 17.32; Si127 1.59 -0.19 18.24; Cl128 2.75 1.72 18.97; Cl129 3.09 -1.32 19.28; H130 0.43 0.53 18.82; H131 0.83 -1.51 18.14", "the saddle": "N1 1.80 0.01 16.48; N5 1.79 3.12 16.28; Al13 3.59 0.01 15.76; Al15 0.91 1.56 15.76; Al18 3.59 3.11 15.73; Al19 0.93 4.71 15.76; Al23 0.90 -1.55 15.78; H125 1.90 3.07 17.31; Si127 1.60 -0.16 18.24; Cl128 2.97 2.13 18.95; Cl129 3.18 -1.03 19.29; H130 0.66 0.77 18.88; H131 0.79 -1.43 18.29", "the surface after the step": "N1 1.79 0.00 16.44; N5 1.80 3.09 16.29; Al13 3.60 0.01 15.74; Al15 0.92 1.64 15.75; Al18 3.52 3.12 15.75; Al19 0.97 4.65 15.81; Al23 0.89 -1.57 15.74; Si127 1.63 0.02 18.15; Cl129 3.43 0.06 19.20; H130 0.88 1.19 18.67; H131 0.99 -1.22 18.65"}, "run_times": ["relaxations with the learned potential PET-MAD and D3(BJ) (126 atoms): 33 s on 8 vCPUs (AMD EPYC).", "search for the step's paths with the learned potential PET-MAD and D3(BJ), 2 runs (131 atoms): 2,935 to 3,500 s each on 16 vCPUs (AMD EPYC, Intel Xeon).", "r²SCAN+rVV10 relaxation in VASP, with the learned potential PET-MAD choosing the steps, 15 runs (126 to 131 atoms): 336 to 1,606 s each on 32 vCPUs (AMD EPYC, Intel Xeon).", "r²SCAN+rVV10 single point in VASP, after a rough start in RPBE, 22 runs (126 to 131 atoms): 295 to 600 s each on 32 vCPUs (AMD EPYC, Intel Xeon).", "r²SCAN+rVV10 relaxation of a molecule in VASP, with the learned potential PET-MAD choosing the steps, 3 runs (2 to 5 atoms): 70 to 102 s each on 8 vCPUs (AMD EPYC, Intel Xeon).", "r²SCAN+rVV10 single point of a molecule in VASP, after a rough start in RPBE, 3 runs (2 to 5 atoms): 97 to 133 s each on 8 vCPUs (AMD EPYC, Intel Xeon).", "r²SCAN+rVV10 search for saddles and their ends in VASP, with the learned potential PET-MAD choosing the steps, 2 runs (131 atoms): 5,458 to 10,808 s each on 32 vCPUs (AMD EPYC).", "rev-vdW-DF2 single point of a molecule in VASP, after a rough start in RPBE, 3 runs (2 to 5 atoms): 27 to 50 s each on 8 vCPUs (AMD EPYC, Intel Xeon).", "RPBE single point of a molecule in VASP, after a rough start in RPBE, 3 runs (2 to 5 atoms): 15 to 19 s each on 8 vCPUs (AMD EPYC, Intel Xeon).", "HSE06-D3(BJ) single point of a molecule in VASP, after a rough start in RPBE, 3 runs (2 to 5 atoms): 23 to 42 s each on 8 vCPUs (AMD EPYC, Intel Xeon).", "rev-vdW-DF2 single point in VASP, after a rough start in RPBE, 8 runs (126 to 131 atoms): 309 to 500 s each on 16 vCPUs (AMD EPYC, Intel Xeon).", "RPBE single point in VASP, after a rough start in RPBE, 8 runs (126 to 131 atoms): 202 to 309 s each on 16 vCPUs (AMD EPYC, Intel Xeon).", "HSE06-D3(BJ) single point in VASP, after a rough start in RPBE, 8 runs (126 to 131 atoms): 2,035 to 3,839 s each on 32 vCPUs (AMD EPYC, Intel Xeon).", "r²SCAN+rVV10 force constants by finite differences in VASP, 9 runs (126 to 131 atoms): 4,224 to 15,282 s each on 32 vCPUs (AMD EPYC, Intel Xeon).", "r²SCAN+rVV10 force constants by finite differences in VASP, 3 runs (2 to 5 atoms): 232 to 931 s each on 8 vCPUs (AMD EPYC, Intel Xeon).", "search for the lowest product with the learned potential PET-MAD and D3(BJ), 2 runs (131 atoms): 269 to 330 s each on 16 vCPUs (AMD EPYC)."]}